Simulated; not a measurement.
{"formula": "K7O2Cl3", "space_group": "I4/mmm", "property": "spin–orbit splittings at the band edges", "method": {"name": "r²SCAN with spin–orbit coupling", "program": "dft", "known_error": "In our tests on 11 semiconductors with no atom heavier than tellurium, r²SCAN's split-off energies were typically 5% under the measured ones (in Carrier and Wei, arXiv:cond-mat/0403409), while its gaps are usually too narrow, and its spin splittings have had only one test against measurement (Sakano et al., arXiv:1205.3005)."}, "notes": ["The bands, and so the gap, were made self-consistent with spin–orbit coupling, with no atom moved.", "The crystal has an inversion, which with time reversal keeps every level twofold, so no band's spins are split.", "The remaining notes are on the crystal's structure and ground state.", "The gap in r²SCAN+rVV10 is typically 20 to 30% too narrow, by our tests."], "structure": {"cell": {"a": 5.069, "c": 25.783}, "sites": [["K", "2a", 0, 0, 0], ["K", "4e", 0, 0, 0.1964], ["K", "8g", 0, 0.5, 0.0969], ["O", "4e", 0, 0, 0.0999], ["Cl", "2b", 0, 0, 0.5], ["Cl", "4e", 0, 0, 0.3176]], "relaxed_in": "r²SCAN+rVV10", "starting_structure": "a calculated one from the Alexandria database"}, "values": {"r²SCAN_gap_without_the_coupling_eV": 1.38, "r²SCAN_gap_with_the_coupling_eV": 1.38, "valence_top_at": "Γ", "conduction_bottom_at": "Γ", "valence_spin_splitting_meV": 0, "valence_spin_splitting_coefficient_α_eV_Å": 0, "conduction_spin_splitting_meV": 0, "conduction_spin_splitting_coefficient_α_eV_Å": 0}, "ground_state": {"method": "r²SCAN+rVV10", "program": "dft", "energy_above_hull_meV_per_atom": 36, "magnetic_order": "none"}, "notes_on_the_results": {"notes": ["Without the coupling, neither edge is a threefold level that lies clear of the other bands, so no split-off energy is given."]}, "run_times": {"this_property": ["r²SCAN single point, 2 runs (12 atoms): 7 s (25 k-points) and 15 s (128 k-points) on 4 vCPUs (Intel Xeon).", "r²SCAN single point with band energies, 4 runs (12 atoms, 25 k-points): from 7 s (bands at 6 k-points) to 24 s (bands at 49 k-points) on 4 vCPUs (Intel Xeon), summing to 52 s.", "r²SCAN+SOC single point with band energies (12 atoms, 25 k-points, with a search for the band edges over many further k-points): 12 s on 16 vCPUs (Intel Xeon).", "Together these used 8.1 vCPU-minutes."]}}